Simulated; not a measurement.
{"formula": "KNaAl2O(AsO4)2", "space_group": "Pnma", "property": "effective masses", "method": {"name": "r²SCAN without spin–orbit coupling or phonons, as the bare bands' conductivity masses, averaged over each edge's carriers at 300 K", "program": "The DFT code and BoltzTraP2 26.3.1", "known_error": "We have no test on bands as narrow as its holes', whose masses depend strongly on the functional, and whose real carriers often hop as small polarons, while in our tests the electrons' masses of 12 semiconductors were 8% off HSE06's."}, "notes": ["A carrier's mass is the harmonic mean over directions.", "The distance to the next band is the least at one k-point, among the states within 0.1 eV of the edge.", "The remaining notes are on the crystal's structure and ground state.", "The gap in r²SCAN is typically 20 to 30% too narrow, by our tests."], "structure": {"cell": {"a": 8.256, "b": 5.515, "c": 16.95}, "sites": [["K", "4c", 0.0497, 0.25, 0.231], ["Na", "4c", 0.0797, 0.25, 0.6337], ["Al", "4a", 0, 0, 0], ["Al", "4c", 0.2187, 0.25, 0.4399], ["As", "4c", 0.1908, 0.25, 0.8516], ["As", "4c", 0.3306, 0.25, 0.0591], ["O", "4c", 0.0146, 0.25, 0.4824], ["O", "4c", 0.0424, 0.25, 0.924], ["O", "4c", 0.0996, 0.25, 0.7656], ["O", "4c", 0.3345, 0.25, 0.1559], ["O", "4c", 0.4425, 0.25, 0.4359], ["O", "8d", 0.188, 0.5037, 0.3666], ["O", "8d", 0.2282, -0.0012, 0.0258]], "relaxed_in": "r²SCAN", "starting_structure": "a measured one from the Crystallography Open Database"}, "values": {"electron_mass_mₑ": 0.49, "electron_masses_by_direction_mₑ": {"along b": 0.44, "along a": 0.49, "along c": 0.56}, "electron_density_of_states_mass_mₑ": 0.49, "effective_density_of_conduction_states_at_300_K_per_cm3": 8.6e+18, "conduction_bottom_at": "Γ", "distance_to_the_next_conduction_band_eV": 0.32, "hole_mass_mₑ": 3.8, "hole_masses_by_direction_mₑ": {"along b": 1.8, "along c": 5.7, "along a": 25}, "hole_density_of_states_mass_mₑ": 4.6, "effective_density_of_valence_states_at_300_K_per_cm3": 2.5e+20, "valence_top_at": "Γ", "distance_to_the_next_valence_band_eV": 0.0}, "ground_state": {"method": "r²SCAN", "program": "dft", "energy_above_hull_meV_per_atom": 9, "magnetic_order": "none"}, "run_times": {"this_property": ["r²SCAN single point with band energies, 6 runs (60 atoms, 12 k-points): from 18 s (bands at 22 k-points) to 2.1 min (bands at 320 k-points) on 16 vCPUs (AMD EPYC), summing to 7.2 min.", "BoltzTraP2, band interpolation and Boltzmann transport (60 atoms, 16 bands, 320 irreducible k-points): 8 s on 4 vCPUs (AMD EPYC).", "Together these used 1.9 vCPU-hours."]}}